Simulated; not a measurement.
{"formula": "Li2B2Se5", "space_group": "C2/c", "property": "large polarons", "method": {"name": "r²SCAN, by Fröhlich's model and Feynman's solution of it, from the band masses, the Born charges and the vibrations at Γ", "program": "dft", "known_error": "In our tests on six simple semiconductors and halides, the electrons' coupling lay within 20% of the value that follows from measurements in five (listed by Devreese, arXiv:cond-mat/0004497) and was half of it in CuCl (whose measured phonon we took from memory), and holes, edges of d or f bands and compounds of Pb, Bi or Po weren't tested."}, "notes": ["Spin–orbit coupling is left out. Where an edge is made of the levels of Se, other than s levels, it can change that carrier's mass severalfold, and the other values change with the mass.", "Masses are in electron masses, at the polar phonons' energy from each band edge, and α is the Fröhlich coupling. The model leaves out short-range forces, which can trap a carrier whatever its α.", "Here k is in the reciprocal vectors of the cell that is given.", "The remaining notes are on the crystal's structure and ground state.", "The gap in r²SCAN is typically 20 to 30% too narrow, by our tests."], "values": {"electron_frohlich_coupling": 0.841, "electron_polaron_binding_meV": 34, "electron_polaron_mass_m_e": 0.93, "hole_frohlich_coupling": 0.87, "hole_polaron_binding_meV": 36, "hole_polaron_mass_m_e": 1.1, "mean_longitudinal_polar_phonon_meV": 40}, "structure": {"cell": {"a": 10.71, "b": 5.333, "c": 12.472, "beta": 109.99}, "sites": [["Li", "8f", 0.1237, 0.0207, 0.4323], ["B", "8f", 0.141, 0.4475, 0.7077], ["Se", "4e", 0, 0.7543, 0.25], ["Se", "8f", 0.0655, 0.3384, 0.061], ["Se", "8f", 0.245, 0.3195, 0.3391]], "relaxed_in": "r²SCAN", "starting_structure": "a measured one from the Crystallography Open Database"}, "ground_state": {"method": "r²SCAN", "program": "dft", "energy_above_hull_meV_per_atom": 0, "magnetic_order": "none"}, "notes_on_the_results": {"notes": ["ε∞ is 6.51 and ε₀ is 9.39, and 1/ε∞ − 1/ε₀, as a mean over directions, is 0.0471. The longitudinal polar modes that screen most lie between 25 and 78 meV. One mean stands for them only roughly.", "Electrons, at the zone-boundary point k = (1, 0, 0): the conductivity mass is 0.78, and α uses ⟨√m⟩² = 0.89. Summed over the polar modes, α is 0.84, and with a mean phonon of 40 meV the length √(ħ/2mω) is 10.3 Å. The polaron is bound by 34.4 meV, and its mass is 0.93. With the band's anisotropy, the coupling is taken to add to the polaron's mass as α = 1.00 would in a round band. By direction and band, the masses run from about 0.47 to 2.7 or more, so one mass stands for them only roughly.", "Holes, at Γ: the conductivity mass is 0.89, and α uses ⟨√m⟩² = 0.95. Summed over the polar modes, α is 0.87, and with a mean phonon of 40 meV the length √(ħ/2mω) is 10.0 Å. The polaron is bound by 35.5 meV, and its mass is 1.1. By direction and band, the masses run from about 0.59 to 1.9 or more, so one mass stands for them only roughly. Another valley at a point near k = (0.78, 0.44, −0.28), 0.13 eV further from the gap, is left out."]}, "run_times": {"this_property": ["r²SCAN DFPT Γ-point phonons, permittivity and Born charges with their ground state (18 atoms, 50 k-points, further k-points of its own for the field's response): 71 s on 16 vCPUs (AMD EPYC).", "r²SCAN single point with band energies, 4 runs (18 atoms, 36 k-points): from 9 s (bands at 30 k-points) to 14 s (bands at 105 k-points) on 16 vCPUs (AMD EPYC), summing to 47 s.", "r²SCAN single point with band energies (18 atoms, 36 k-points, bands at 23 k-points): 15 s on 4 vCPUs (AMD EPYC).", "Together these used 32 vCPU-minutes."]}}